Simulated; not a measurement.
{"formula": "NbCo", "space_group": "Cmcm", "property": "relaxed structure and formation energy", "method": {"name": "r²SCAN", "program": "dft", "known_error": "On magnetic metals in our tests, it missed measured formation enthalpies by 0.08 eV per atom and volumes by 2% on average. Its competing phases and elements may have used any of our builds. Put on one zero, their energies agreed within 0.13 meV per atom in nine of ten, but about one magnetic run in fifty ended in another state."}, "notes": ["A learned potential took the relaxation's first steps, and DFT finished it. No distortion of lower symmetry was looked for, except any that an order of spins or orbitals brings, so the crystal may be unstable against one.", "The hull is built from a list of measured and predicted phases of these elements, in the same method. Most of those were relaxed by a learned potential and then loosely by DFT, which in a few left the potential's cell as it was.", "In our tests the cohesive energies of 22 transition metals missed by 0.4 eV per atom on average, and a compound carries its elements' errors in proportion.", "The states at the Fermi level are averaged over about 0.1 eV.", "The formation energy is relative to bcc Nb and ferromagnetic fcc Co (lower in r²SCAN than its usual form).", "r²SCAN puts the magnetic metals Cr, Fe and Co too low in energy beside many of their compounds, so one that has been made can seem unstable, most of all where that element is among its competing phases. In our tests, the formation energies of CoSb, Co₂P, Zr₂Co, HfCo₂, FeGe, FeSi and Cr₃Si lay about 0.1 to 0.2 eV per atom above measured ones, but those of Pt's alloys with Cr or Fe (CrPt₃, FePt, FePt₃ and Fe₃Pt) lay about as far below.", "r²SCAN can give a metal moments that are too large, or that the real one lacks, and can choose the wrong order."], "values": {"formation_energy_eV_per_atom": -0.059, "energy_above_hull_meV_per_atom": 69, "cohesive_energy_eV_per_atom": 5.64, "band_gap_eV": 0.0, "states_at_fermi_level_per_eV_per_atom": 0.41, "unenhanced_sommerfeld_coefficient_mJ_per_K2_per_mol_of_atoms": 0.97, "density_g_per_cm3": 8.78, "volume_Å3_per_atom": 14.36, "magnetic_order": "antiferromagnetic", "kind_of_order_is_decided_in_this_method": true, "net_moment_μB_per_formula_unit": 0.0, "dimensions_of_bonding": 3, "is_polar": false, "nearest_neighbours_Å": {"Nb–Co": 2.57}, "neighbours": {"Nb": "7 Co (5 at 2.57 and 2 at 2.65 Å) and 6 Nb (2 at 2.98 and 4 at 3.24 Å)", "Co": "7 Nb (5 at 2.57 and 2 at 2.65 Å) and 4 Co (2 at 2.63 and 2 at 2.98 Å)"}, "lowest_mixture_of_other_formulas": [{"formula": "Nb6Co7", "space_group": "R-3m", "share_of_atoms": 0.812, "formation_energy_eV_per_atom": -0.081, "structure_is_from": "the Materials Project"}, {"formula": "Nb2Co", "space_group": "I4/mcm", "share_of_atoms": 0.188, "formation_energy_eV_per_atom": -0.094, "structure_is_by_analogy": true}], "energy_above_that_mixture_meV_per_atom": 25}, "structure": {"cell": {"a": 2.975, "b": 9.523, "c": 4.054}, "sites": [["Nb", "4c", 0, 0.1424, 0.25], ["Co", "4c", 0, 0.4124, 0.25]], "relaxed_in": "r²SCAN", "before_relaxation": {"source": "a calculated one from the Alexandria database", "space_group": "Cmcm", "cell": {"a": 3.063, "b": 9.545, "c": 3.973}, "sites": [["Nb", "4c", 0, 0.1416, 0.25], ["Co", "4c", 0, 0.412, 0.25]]}}, "notes_on_the_results": {"notes": ["The crystal lies 69 meV per atom above another structure of this formula, one built by analogy with a form of NbRh, in space group Pm-3m. That structure has a formation energy of −0.128 eV per atom and 14.6 Å³ per atom, and is listed with 6 atoms in its primitive cell. On its own mesh of k-points, that structure's gap is zero in r²SCAN."]}, "run_times": {"relaxation_and_ground_state": ["The learned potential PET-OMat, first guess at the structure, which DFT may not use (4 atoms): 10 s on 4 vCPUs (AMD EPYC).", "r²SCAN single point, 15 runs: from 6 s (4 atoms, 756 k-points, light settings) to 32 s (8 atoms, 378 k-points, spin-polarised, light settings) on 4 vCPUs, summing to 4.0 min.", "r²SCAN single point, 7 runs (8 atoms, spin-polarised, light settings): from 10 s (432 k-points) to 17 s (378 k-points) on 16 vCPUs (AMD EPYC), summing to 91 s.", "r²SCAN relaxation, 8 runs (4 atoms): from 7 s (648 k-points, spin-polarised, 7 steps) to 44 s (3,600 k-points, spin-polarised, 9 steps) on 16 vCPUs, summing to 2.9 min.", "r²SCAN single point with band energies (4 atoms, 3,600 k-points, bands at 576 k-points, spin-polarised): 22 s on 16 vCPUs (AMD EPYC).", "Together these used 93 vCPU-minutes."]}}